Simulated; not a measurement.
{"formula": "MgZn3O4", "space_group": "Pmn2_1", "property": "band gap", "method": {"name": "HSE06, without phonons or spin–orbit coupling, but for the values that name the coupling", "program": "dft", "known_error": "In our tests on 31 oxides and halides of Zn, Cd, Ga, In, Ge, Sn or Sb, HSE06's gap was nearly always narrower than the measured one, by 0.55 eV on average."}, "values": {"band_gap_eV": 3.21, "gap_type": "direct", "valence_top_at": "Γ", "conduction_bottom_at": "Γ", "least_direct_gap_eV": 3.21, "band_gap_with_spin_orbit_eV": 3.2}, "measured": ["Measured on Mg0.25Zn0.75O (alloy, wurtzite, P63mc): band gap 3.8 eV (film, 300 K, optical absorption).", "Measured on MgZn3O4 (alloy, P63mc): band gap 3.83 eV (film, optical absorption)."], "structure": {"cell": {"a": 6.487, "b": 5.616, "c": 5.185}, "sites": [["Mg", "2a", 0, 0.166, 0], ["Zn", "2a", 0, 0.8308, 0.4998], ["Zn", "4b", 0.2499, 0.3342, 0.5001], ["O", "2a", 0, 0.1658, 0.6193], ["O", "2a", 0, 0.8339, 0.1174], ["O", "4b", 0.2486, 0.3325, 0.1177]], "relaxed_in": "r²SCAN", "starting_structure": "a calculated one from the Alexandria database"}, "ground_state": {"method": "r²SCAN", "program": "dft", "energy_above_hull_meV_per_atom": 24, "band_gap_eV": 1.95, "magnetic_order": "none"}, "notes_on_the_results": {"notes": ["The gap with spin–orbit coupling is HSE06's, less the 0.01 eV that the coupling takes from the gap in r²SCAN on this structure."]}, "run_times": {"this_property": ["HSE06 single point with band energies (16 atoms, 54 k-points, bands at 1 k-point): 57 s on 16 vCPUs (Intel Xeon).", "r²SCAN+SOC single point with band energies (16 atoms, 48 k-points, with a search for the band edges): 5.5 min on 16 vCPUs (Intel Xeon).", "Together these used 1.7 vCPU-hours.", "Of these, the runs added for a study of the band edges with spin–orbit coupling used 89 vCPU-minutes."]}}